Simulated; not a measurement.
{"formula": "CrRhCl6", "space_group": "C2", "property": "band gap", "method": {"name": "HSE06, without phonons or spin–orbit coupling", "program": "dft", "known_error": "In our tests on 44 magnetic insulators of 3d metals, HSE06 missed the measured gap, mostly an edge of absorption, by 0.7 eV on average, and was usually too wide."}, "notes": ["The least direct gap is taken within one spin.", "HSE06's band edges were sought on its k-mesh, at points where the ground state's bands lie at or near their edges, and where its own levels pointed to a narrower gap. So a place that symmetry doesn't fix is usually taken from those bands, and is only rough.", "Excitations within a partly filled d shell can absorb light far below this gap.", "Coordinates of k are in the reciprocal axes of the conventional cell.", "The remaining notes are on the crystal's structure and ground state.", "r²SCAN+U+rVV10 can choose the wrong magnetic order, or give one to a crystal that really has none."], "caution": "The crystal's structure or ground state is in some doubt; see the notes after the results.", "structure": {"cell": {"a": 5.947, "b": 10.295, "c": 6.054, "beta": 108.37}, "sites": [["Cr", "2a", 0, 0, 0], ["Rh", "2a", 0, 0.3332, 0], ["Cl", "4c", 0.2236, 0.167, 0.2335], ["Cl", "4c", 0.2516, 0.9914, 0.7685], ["Cl", "4c", 0.2503, 0.3414, 0.7686]], "relaxed_in": "r²SCAN+U+rVV10 (U = 1 eV on Cr)", "starting_structure": "a calculated one from the Open Quantum Materials Database"}, "values": {"band_gap_eV": 3.33, "gap_type": "indirect", "valence_top_at": "zone-boundary point k = (0, 1, 0)", "conduction_bottom_at": "near k = (0.16, 1, 0.36)", "least_direct_gap_eV": 3.36, "least_direct_gap_at": "zone-boundary point k = (0, 1, 0)", "sizes_of_the_largest_moments_within_atomic_spheres_μB": {"Cr": 2.76}}, "ground_state": {"method": "r²SCAN+U+rVV10", "program": "dft", "energy_above_hull_meV_per_atom": 4, "band_gap_eV": 2.02, "magnetic_order": "ferromagnetic", "kind_of_order_is_decided_in_this_method": false}, "notes_on_the_results": {"notes": ["Both edges belong to the majority spin.", "The remaining notes are on the crystal's structure and ground state.", "The magnetic order is undecided, since the lowest states are too close to rank with confidence."]}, "run_times": {"this_property": ["HSE06 single point with band energies (8 atoms, 36 k-points, bands at 8 k-points, spin-polarised): 33 s on 16 vCPUs (Intel Xeon)."]}}